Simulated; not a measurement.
{"material": "amorphous In₄₅Sn₃₄Si₂₁ oxide", "family": "amorphous oxide semiconductors", "design": {"base": "In", "second": "Sn", "second_percent": 34, "third": "Si", "third_percent": 21, "fourth": null, "fourth_percent": 0}, "nominal_atomic_percent": {"In": 16.22, "O": 63.96, "Si": 7.57, "Sn": 12.25}, "method": "One cell of this glass, which learned potentials quenched from the melt and DFT then relaxed. One cell's values scatter about the glass's. Springs kept the hot anions from pairing. So fast a quench leaves more disorder than a real glass has, and the composition may really crystallise or unmix. VASP then calculated the cells in r²SCAN+rVV10 at one k-point, without spin. A cell counts as relaxed if no force is over 0.15 eV/Å. A learned potential proposes how the ions follow a strain or a field, and directions in which it slides are pinned. That can leave one cell's modulus a fifth too high. The moduli are Voigt's averages, an upper bound. Neighbours are counted within 1.32 times the cation's usual distance to its three nearest anions, and their means are over the cations. The mean bond length averages each kind of bond's median. The formation energy is from the elements' crystals and molecules, whose runs had their own cutoff and k-meshes, with no correction. The electrons' responses are plain r²SCAN's. ε∞ is from our DFT code, by perturbation theory on a 3×3×3 mesh, with the cells as VASP had relaxed them. The ions' part of κ is VASP's, with Born charges from a finite field at one k-point. The spectrum is VASP's, of independent electrons on a 3×3×3 mesh, with the empty bands raised by HSE06's shift. Tauc's line is fitted where α is 30,000 to 200,000 per cm, and no gap is given where it ends well below the cells' lowest transitions. The index is at 633 nm, from our DFT code's ε∞, with that spectrum's dispersion.", "check_against_measurements": {"summary": "Against measurements on dense films and bulk glasses of oxides and oxynitrides, this method's mean error, and its root-mean-square error in a change, were: density 1% low and 5% (45 cases); Young's modulus 18% low and 21% (29 cases); index 1% high and 3% (34 cases); dielectric constant κ 3% low and 37% (76 cases); Tauc gap 13% low and 23% (31 cases, and 1 with no value). Over amorphous materials of all sorts, they were 1% high and 2% for 50 bond lengths, and 1% high and 13% for 53 coordination numbers. No formation energy or thermal conductivity was compared. Those cases had ε∞ from VASP's finite field at one k-point, so the index and κ with our DFT code's ε∞ haven't been compared with measurements.", "properties": {"density": {"bar": "met", "least_change_taken_as_resolved": "12%"}, "Young's modulus": {"bar": "missed, with an error in a change of 21% (23% among films), against a bar of 11% and 64% for predicting no change", "least_change_taken_as_resolved": "26%"}, "refractive index": {"bar": "missed, with an error in a change of 4.1% among films, against a bar of 3.5% and 19% for predicting no change", "least_change_taken_as_resolved": "7%"}, "dielectric constant κ": {"bar": "missed, with an error in a change of 37% (45% among films), against a bar of 15% and 90% for predicting no change", "least_change_taken_as_resolved": "57%"}, "mean bond length": {"bar": "missed, with an error in a change of 2.7% among films, against a bar of 2% and 22% for predicting no change", "least_change_taken_as_resolved": "4%"}, "mean coordination number": {"bar": "missed, with an error in a change of 13% (15% among films), against a bar of 10% and 69% for predicting no change", "least_change_taken_as_resolved": "17%"}}}, "atoms_in_the_cell": {"In": 16, "O": 64, "Si": 8, "Sn": 12}, "density_g_per_cm3": 5.725, "youngs_modulus_gpa": 100.289, "mean_coordination": 5.417, "mean_bond_length_angstrom": 2.048, "formation_energy_ev_per_atom": -2.035, "static_dielectric_constant": 12.339, "refractive_index": 1.97, "tauc_gap_ev": 2.894, "bulk_modulus_gpa": 95.005, "shear_modulus_gpa": 37.871, "electronic_dielectric_constant": 3.738, "hse06_gap_between_levels_at_gamma_ev": 2.826, "failures": [], "structure_from_the_learned_potential": {"cubic_cell_side_angstrom": 10.957, "positions_angstrom": {"In": [[7.841, 6.067, 4.462], [4.515, 0.171, 9.13], [6.488, 2.633, 0.569], [1.802, 4.539, 10.17], [3.196, 1.69, 4.968], [10.522, 5.117, 6.914], [8.865, 2.393, 8.803], [6.348, 1.039, 6.884], [3.147, 9.333, 3.698], [6.934, 10.579, 3.645], [0.433, 3.585, 3.318], [2.896, 6.234, 7.209], [4.816, 3.924, 9.034], [5.555, 5.807, 1.103], [8.892, 8.979, 5.479], [10.458, 7.3, 10.468]], "O": [[6.677, 7.663, 1.106], [1.27, 4.345, 8.022], [0.363, 1.936, 8.565], [1.805, 8.893, 0.055], [8.248, 1.96, 6.848], [1.246, 0.461, 0.249], [10.353, 3.618, 5.34], [4.837, 5.298, 7.216], [0.015, 9.15, 9.169], [9.117, 8.649, 7.399], [3.614, 1.356, 2.456], [1.36, 5.943, 5.889], [4.696, 1.109, 0.025], [2.162, 7.612, 3.349], [1.349, 6.388, 0.063], [3.544, 10.061, 1.452], [7.289, 4.508, 1.246], [3.526, 8.132, 5.839], [7.686, 8.313, 3.856], [1.344, 10.169, 2.534], [5.706, 2.921, 2.667], [4.763, 9.043, 9.973], [2.463, 3.238, 3.823], [9.7, 10.909, 5.192], [6.787, 0.011, 8.812], [10.744, 1.585, 3.596], [6.2, 6.914, 5.546], [9.442, 5.36, 0.099], [6.079, 6.092, 9.957], [10.467, 8.678, 4.032], [7.023, 10.197, 5.807], [4.56, 10.362, 7.08], [9.545, 4.288, 8.59], [9.681, 6.491, 5.413], [5.322, 2.045, 5.144], [9.403, 0.331, 9.212], [2.773, 2.86, 9.312], [10.842, 6.799, 8.321], [8.73, 10.328, 2.493], [9.614, 3.722, 2.264], [10.17, 8.379, 1.186], [5.107, 9.588, 4.129], [7.625, 1.701, 4.07], [2.446, 10.694, 5.148], [7.968, 1.436, 10.808], [0.637, 5.66, 3.022], [2.626, 8.036, 8.271], [5.03, 2.007, 8.152], [8.414, 7.307, 9.66], [0.685, 8.804, 6.576], [5.937, 7.797, 7.812], [7.022, 4.202, 4.647], [2.272, 2.247, 6.666], [6.041, 0.185, 1.928], [2.338, 10.833, 8.53], [7.764, 9.628, 10.787], [4.094, 5.276, 2.664], [3.821, 7.068, 0.919], [3.358, 5.718, 9.322], [7.503, 5.583, 7.435], [8.691, 6.244, 2.54], [7.02, 3.559, 9.501], [1.991, 4.082, 1.278], [4.729, 3.853, 0.339]], "Si": [[6.398, 2.833, 4.134], [7.94, 0.032, 9.967], [10.634, 8.334, 7.79], [6.129, 6.3, 7.089], [8.849, 4.918, 1.564], [4.541, 0.417, 1.481], [1.921, 10.152, 1.011], [1.724, 2.75, 8.039]], "Sn": [[9.352, 1.93, 5.154], [3.169, 7.699, 10.129], [0.507, 0.103, 9.401], [5.459, 8.849, 5.996], [8.387, 8.318, 1.923], [6.587, 8.136, 9.98], [3.7, 3.356, 2.173], [2.549, 9.614, 6.921], [8.004, 5.354, 9.417], [2.315, 6.134, 1.955], [10.532, 10.579, 3.333], [0.518, 7.041, 4.476]]}}, "structure_relaxed_by_dft": {"cubic_cell_side_angstrom": 10.937, "positions_angstrom": {"In": [[7.83, 6.068, 4.447], [4.486, 0.178, 9.106], [6.489, 2.62, 0.592], [1.77, 4.531, 10.145], [3.198, 1.673, 4.959], [10.5, 5.106, 6.899], [8.862, 2.384, 8.797], [6.345, 1.04, 6.883], [3.141, 9.321, 3.682], [6.914, 10.576, 3.636], [0.447, 3.582, 3.312], [2.887, 6.192, 7.186], [4.807, 3.908, 9.037], [5.544, 5.803, 1.115], [8.873, 8.977, 5.465], [10.44, 7.296, 10.447]], "O": [[6.655, 7.652, 1.109], [1.279, 4.333, 7.992], [0.353, 1.927, 8.542], [1.803, 8.887, 0.035], [8.245, 1.957, 6.844], [1.22, 0.467, 0.252], [10.344, 3.618, 5.334], [4.828, 5.277, 7.204], [0.015, 9.125, 9.137], [9.084, 8.625, 7.383], [3.606, 1.354, 2.456], [1.359, 5.92, 5.859], [4.671, 1.12, 0.013], [2.151, 7.606, 3.336], [1.347, 6.388, 0.061], [3.54, 10.043, 1.442], [7.284, 4.513, 1.232], [3.527, 8.102, 5.811], [7.659, 8.308, 3.846], [1.346, 10.154, 2.528], [5.698, 2.934, 2.675], [4.747, 9.027, 9.943], [2.472, 3.244, 3.838], [9.717, 10.897, 5.206], [6.767, 0.005, 8.816], [10.738, 1.592, 3.578], [6.188, 6.897, 5.531], [9.448, 5.355, 0.102], [6.061, 6.075, 9.939], [10.434, 8.664, 4.002], [7.013, 10.186, 5.802], [4.54, 10.339, 7.06], [9.542, 4.279, 8.588], [9.658, 6.483, 5.405], [5.323, 2.022, 5.134], [9.389, 0.319, 9.208], [2.757, 2.841, 9.311], [10.822, 6.773, 8.298], [8.715, 10.336, 2.491], [9.596, 3.711, 2.27], [10.16, 8.39, 1.179], [5.095, 9.589, 4.118], [7.625, 1.706, 4.065], [2.416, 10.667, 5.135], [7.968, 1.427, 10.812], [0.621, 5.655, 3.007], [2.616, 8.0, 8.24], [5.013, 2.011, 8.13], [8.396, 7.296, 9.642], [0.677, 8.763, 6.536], [5.935, 7.784, 7.796], [7.021, 4.201, 4.664], [2.265, 2.21, 6.653], [6.037, 0.213, 1.91], [2.32, 10.798, 8.51], [7.751, 9.598, 10.789], [4.073, 5.276, 2.676], [3.814, 7.063, 0.921], [3.348, 5.687, 9.31], [7.496, 5.564, 7.429], [8.683, 6.25, 2.533], [7.015, 3.536, 9.492], [1.979, 4.067, 1.277], [4.725, 3.842, 0.354]], "Si": [[6.395, 2.834, 4.14], [7.927, 0.025, 9.966], [10.605, 8.306, 7.762], [6.12, 6.281, 7.076], [8.845, 4.917, 1.565], [4.529, 0.423, 1.466], [1.914, 10.138, 1.003], [1.724, 2.732, 8.024]], "Sn": [[9.347, 1.929, 5.148], [3.16, 7.676, 10.103], [0.501, 0.097, 9.38], [5.453, 8.834, 5.983], [8.372, 8.325, 1.912], [6.567, 8.12, 9.96], [3.69, 3.358, 2.175], [2.541, 9.577, 6.898], [7.994, 5.336, 9.411], [2.305, 6.132, 1.948], [10.52, 10.57, 3.327], [0.51, 7.035, 4.465]]}}, "run_times": ["r²SCAN response to a field in our DFT code, 4 runs (97 to 100 atoms): 25 to 31 s each on one H100."]}